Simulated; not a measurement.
{"material": "amorphous Zr₀.₆Mg₀.₄O₁.₃₇N₀.₁₅ on InGaAs₂", "family": "amorphous insulators on silicon, germanium and other cubic channels", "design": {"channel": "InGaAs2", "host": "Zr", "guest": "Mg", "share": 0.4, "nitrogen": 0.1}, "what": "one cell of amorphous Zr₀.₆Mg₀.₄O₁.₃₇N₀.₁₅", "formula": "Mg17Zr26N6O60", "method": "Quenched from the melt with the learned potential PET-MAD, which also gave the vibrations, and relaxed with its cell in r²SCAN (our DFT code). The gap with vibrations is from one snapshot, so its difference from the gap at rest is noisy. A gap is at Γ. It passes over one filled level for every 20 anions, and up to as many empty ones that are spread over fewer than ten atoms. The optical permittivity is from r²SCAN in VASP.", "check_against_measurements": {"summary": "This method failed its check, against internal photoemission from one group on 12 channels and photoemission from seven groups on silicon. Between channels, a change in the insulator's conduction edge over the channel's valence edge was 0.68 eV off (root mean square), where 0.5 was allowed and predicting no change gives 0.70. A change of insulator was 0.69 eV off for electrons, against 0.64, and 0.87 for holes, against 0.92. Without silica, both were about twice as far off as predicting no change. Against internal photoemission, the conduction edges of insulators other than silica lay 0.5 eV too low on silicon, on average, and 0.5 eV too high on germanium. Barriers for holes were 0.7 eV too high on average, and Al₂O₃'s and HfO₂'s on silicon 0.9 to 2.3 eV too high. Nine of the alloy channels weren't compared, SiGe among them. The channel's gap, which the barrier for electrons subtracts, is unchecked, as are the density, the permittivity and the bonds.", "properties": {}}, "caveats": ["By our own rule, a cell is partly crystallised if its cations' strongest Bragg peak is over half a perfect crystal's. Glassy ones have 0.15 to 0.4 of it, and some lie between.", "The hybrid's gaps of these glasses can miss those of real films by about 2 eV either way. Silica's is 9.9 eV against a measured 8.9 (Afanas'ev and Stesmans, 2000)."], "quench_ps": 13.8, "partly_crystallised": false, "density_g_cm3": 4.699, "optical_permittivity_zz": 4.289, "gap_ev": {"r2scan": 3.748, "hse06": 4.653, "dielectric_dependent_pbe0": 5.263, "dielectric_dependent_pbe0_with_vibrations": 5.006}, "cations": {"Mg": {"anions_around": 4.824, "median_bond_angstrom": 2.045}, "Zr": {"anions_around": 6.5, "median_bond_angstrom": 2.137}}, "largest_force_left_ev_angstrom": 0.045, "structure_from_learned_potential": {"lattice_angstrom": [[11.186, 0.0, 0.0], [0.0, 11.186, 0.0], [0.0, 0.0, 11.186]], "sites_fractional": [["Mg", 0.8843, 0.5029, 0.3408], ["O", 0.8814, 0.2049, 0.0435], ["N", 0.3449, 0.646, 0.0325], ["Mg", 0.3164, 0.9779, 0.608], ["O", 0.3234, 0.1561, 0.6654], ["O", 0.843, 0.6808, 0.3623], ["O", 0.3, 0.791, 0.6751], ["O", 0.2882, 0.1253, 0.9707], ["O", 0.7126, 0.2563, 0.5971], ["O", 0.0604, 0.9199, 0.1009], ["Zr", 0.7672, 0.1886, 0.307], ["O", 0.015, 0.9118, 0.3381], ["O", 0.4628, 0.6968, 0.3426], ["O", 0.8567, 0.5064, 0.1484], ["O", 0.7189, 0.6458, 0.9216], ["Mg", 0.129, 0.1647, 0.6452], ["Zr", 0.3959, 0.496, 0.9595], ["O", 0.7024, 0.0595, 0.4316], ["Mg", 0.463, 0.6837, 0.1635], ["Zr", 0.8723, 0.7486, 0.8841], ["O", 0.1395, 0.9912, 0.6281], ["Mg", 0.075, 0.8955, 0.5027], ["Zr", 0.8695, 0.7367, 0.5455], ["Zr", 0.3371, 0.2305, 0.8267], ["Zr", 0.1507, 0.6893, 0.6993], ["O", 0.3783, 0.0806, 0.4478], ["O", 0.5155, 0.255, 0.8654], ["O", 0.1885, 0.6045, 0.8558], ["Zr", 0.4354, 0.0204, 0.0571], ["Zr", 0.6524, 0.9923, 0.8377], ["O", 0.2856, 0.3622, 0.019], ["O", 0.0991, 0.2657, 0.2001], ["O", 0.6344, 0.038, 0.0253], ["Mg", 0.8445, 0.9501, 0.3696], ["Mg", 0.1402, 0.4556, 0.5315], ["O", 0.6831, 0.7195, 0.544], ["Zr", 0.9549, 0.3486, 0.117], ["O", 0.2379, 0.8308, 0.4207], ["N", 0.1435, 0.7199, 0.2044], ["O", 0.4618, 0.9802, 0.8733], ["Zr", 0.6339, 0.3903, 0.5147], ["Mg", 0.9931, 0.9639, 0.7458], ["O", 0.0549, 0.4849, 0.3859], ["O", 0.2604, 0.5819, 0.5523], ["Mg", 0.6287, 0.871, 0.6074], ["Zr", 0.9606, 0.2211, 0.8641], ["Zr", 0.812, 0.1013, 0.5864], ["Zr", 0.6637, 0.8824, 0.1497], ["O", 0.6569, 0.4621, 0.6889], ["Mg", 0.9088, 0.0146, 0.0605], ["N", 0.5021, 0.8374, 0.0586], ["O", 0.2789, 0.0329, 0.1729], ["Zr", 0.2707, 0.2346, 0.1448], ["Zr", 0.4288, 0.7885, 0.8975], ["Mg", 0.0362, 0.2827, 0.3746], ["O", 0.5227, 0.4829, 0.1022], ["Zr", 0.376, 0.7273, 0.5034], ["O", 0.8019, 0.0367, 0.2146], ["O", 0.2599, 0.8566, 0.9476], ["O", 0.5881, 0.814, 0.7727], ["O", 0.013, 0.0501, 0.9072], ["O", 0.1638, 0.2799, 0.5068], ["O", 0.4953, 0.6254, 0.5973], ["O", 0.8167, 0.9132, 0.8346], ["O", 0.4759, 0.8861, 0.5247], ["N", 0.3489, 0.3075, 0.2972], ["O", 0.0599, 0.4975, 0.6805], ["O", 0.6114, 0.4862, 0.35], ["O", 0.6667, 0.8576, 0.3347], ["O", 0.9071, 0.1528, 0.4333], ["O", 0.6852, 0.2917, 0.171], ["Zr", 0.1691, 0.8956, 0.252], ["O", 0.7382, 0.1587, 0.8555], ["Zr", 0.5351, 0.007, 0.3964], ["Zr", 0.1717, 0.7113, 0.0168], ["Zr", 0.6434, 0.227, 0.0055], ["O", 0.6972, 0.3925, 0.9487], ["O", 0.9526, 0.1353, 0.6928], ["O", 0.8223, 0.8443, 0.0693], ["Zr", 0.519, 0.3496, 0.2414], ["O", 0.4738, 0.212, 0.106], ["O", 0.137, 0.2537, 0.7983], ["O", 0.8608, 0.3473, 0.7761], ["O", 0.4825, 0.6065, 0.836], ["O", 0.0316, 0.7941, 0.7836], ["O", 0.8077, 0.4755, 0.5026], ["O", 0.0532, 0.7153, 0.5344], ["Mg", 0.1423, 0.431, 0.8359], ["Zr", 0.6349, 0.6387, 0.7282], ["O", 0.6502, 0.681, 0.1766], ["O", 0.5253, 0.0061, 0.2251], ["Zr", 0.8777, 0.4801, 0.6692], ["N", 0.8737, 0.9128, 0.5568], ["Mg", 0.1621, 0.9996, 0.9801], ["O", 0.9881, 0.6818, 0.0026], ["Mg", 0.9592, 0.7677, 0.1582], ["Mg", 0.682, 0.3096, 0.7743], ["Zr", 0.3435, 0.2509, 0.4742], ["Mg", 0.3938, 0.5014, 0.66], ["N", 0.8338, 0.6513, 0.7174], ["O", 0.8843, 0.3278, 0.2948], ["O", 0.5935, 0.2509, 0.381], ["O", 0.3247, 0.4121, 0.7922], ["Mg", 0.1209, 0.6504, 0.3743], ["O", 0.6542, 0.0294, 0.664], ["O", 0.0236, 0.3786, 0.9585], ["Zr", 0.7045, 0.534, 0.0582], ["Zr", 0.6494, 0.6719, 0.3635], ["O", 0.4525, 0.3705, 0.5547]]}, "structure_after_r2scan": {"lattice_angstrom": [[10.842, -0.155, -0.097], [-0.155, 11.547, -0.155], [-0.097, -0.155, 10.814]], "sites_fractional": [["Mg", 0.883, 0.5008, 0.3435], ["O", 0.8574, 0.1857, 0.0368], ["N", 0.3435, 0.662, 0.0436], ["Mg", 0.3579, 0.9826, 0.6814], ["O", 0.3351, 0.1604, 0.6677], ["O", 0.8498, 0.6979, 0.3492], ["O", 0.3118, 0.7731, 0.7095], ["O", 0.2925, 0.1201, 0.9759], ["O", 0.7104, 0.2787, 0.5768], ["O", 0.1256, 0.0372, 0.133], ["Zr", 0.729, 0.1721, 0.3177], ["O", 0.0818, 0.9762, 0.3879], ["O", 0.4569, 0.6917, 0.3486], ["O", 0.843, 0.5175, 0.1643], ["O", 0.7151, 0.6408, 0.9116], ["Mg", 0.1397, 0.1531, 0.649], ["Zr", 0.3696, 0.5093, 0.9542], ["O", 0.6542, 0.0603, 0.4462], ["Mg", 0.4536, 0.7412, 0.1742], ["Zr", 0.8787, 0.7414, 0.8917], ["O", 0.164, 0.9827, 0.6805], ["Mg", 0.1375, 0.8945, 0.5299], ["Zr", 0.8726, 0.7504, 0.5358], ["Zr", 0.3464, 0.2406, 0.8345], ["Zr", 0.1491, 0.6703, 0.7107], ["O", 0.3427, 0.0683, 0.4253], ["O", 0.5352, 0.2704, 0.8473], ["O", 0.1883, 0.5826, 0.8735], ["Zr", 0.4495, 0.0187, 0.0533], ["Zr", 0.6499, 0.9575, 0.833], ["O", 0.283, 0.3577, 0.0141], ["O", 0.0554, 0.2689, 0.2039], ["O", 0.6488, 0.0419, 0.0023], ["Mg", 0.9081, 0.9895, 0.3908], ["Mg", 0.1525, 0.4534, 0.5214], ["O", 0.6797, 0.7354, 0.5415], ["Zr", 0.8982, 0.3433, 0.1191], ["O", 0.25, 0.8022, 0.4223], ["N", 0.1089, 0.7591, 0.2014], ["O", 0.4468, 0.9761, 0.8525], ["Zr", 0.606, 0.4056, 0.5012], ["Mg", 0.9802, 0.9589, 0.7427], ["O", 0.0535, 0.5169, 0.3934], ["O", 0.2661, 0.5864, 0.5708], ["Mg", 0.6594, 0.9015, 0.535], ["Zr", 0.9512, 0.2107, 0.8611], ["Zr", 0.7846, 0.1209, 0.6084], ["Zr", 0.6874, 0.8921, 0.1574], ["O", 0.6694, 0.4699, 0.6941], ["Mg", 0.9348, 0.0306, 0.0816], ["N", 0.5347, 0.8498, 0.0389], ["O", 0.3733, 0.9274, 0.2135], ["Zr", 0.2123, 0.234, 0.1223], ["Zr", 0.4215, 0.7806, 0.8925], ["Mg", 0.0117, 0.2562, 0.3788], ["O", 0.5189, 0.463, 0.0694], ["Zr", 0.3878, 0.7269, 0.5183], ["O", 0.8214, 0.0269, 0.232], ["O", 0.2622, 0.8634, 0.9723], ["O", 0.5755, 0.7991, 0.7739], ["O", 0.0035, 0.0442, 0.9099], ["O", 0.1582, 0.276, 0.4995], ["O", 0.517, 0.5897, 0.5656], ["O", 0.8204, 0.8949, 0.8252], ["O", 0.4673, 0.8917, 0.5361], ["N", 0.3241, 0.2798, 0.2697], ["O", 0.0626, 0.5005, 0.6726], ["O", 0.5836, 0.48, 0.3264], ["O", 0.6288, 0.8503, 0.3314], ["O", 0.8803, 0.1494, 0.4408], ["O", 0.6849, 0.2822, 0.1702], ["Zr", 0.1851, 0.9165, 0.2539], ["O", 0.7559, 0.1659, 0.8143], ["Zr", 0.4883, 0.9832, 0.3678], ["Zr", 0.1609, 0.716, 0.0176], ["Zr", 0.6573, 0.2192, 0.9886], ["O", 0.7467, 0.3834, 0.9678], ["O", 0.9576, 0.1247, 0.6825], ["O", 0.8464, 0.8394, 0.0756], ["Zr", 0.4992, 0.3358, 0.211], ["O", 0.486, 0.2025, 0.0749], ["O", 0.1391, 0.2437, 0.8055], ["O", 0.8865, 0.3534, 0.7561], ["O", 0.4688, 0.5996, 0.823], ["O", 0.0585, 0.7852, 0.8309], ["O", 0.7736, 0.5164, 0.4842], ["O", 0.0622, 0.7368, 0.554], ["Mg", 0.122, 0.4159, 0.8359], ["Zr", 0.6423, 0.6449, 0.7134], ["O", 0.6488, 0.6777, 0.1744], ["O", 0.5775, 0.0452, 0.217], ["Zr", 0.872, 0.4854, 0.6494], ["N", 0.861, 0.9195, 0.5556], ["Mg", 0.1682, 0.9993, 0.9408], ["O", 0.9773, 0.6496, 0.0085], ["Mg", 0.9213, 0.7051, 0.1749], ["Mg", 0.6959, 0.324, 0.7677], ["Zr", 0.3396, 0.2381, 0.4561], ["Mg", 0.3974, 0.5006, 0.6667], ["N", 0.8478, 0.6542, 0.7088], ["O", 0.8592, 0.3277, 0.3157], ["O", 0.5558, 0.26, 0.3759], ["O", 0.3158, 0.4078, 0.7883], ["Mg", 0.123, 0.6738, 0.3762], ["O", 0.643, 0.0167, 0.6691], ["O", 0.0167, 0.3534, 0.9772], ["Zr", 0.6915, 0.5374, 0.0517], ["Zr", 0.6411, 0.6536, 0.3631], ["O", 0.4288, 0.3709, 0.5505]]}, "run_times": ["r²SCAN and HSE06 on the channel's crystal in our DFT code (8 atoms): 279 s on 16 vCPUs (AMD EPYC).", "melt, quench and vibrations of the glass with PET-MAD, 6 runs (109 atoms): 969 to 1,098 s each on 4 vCPUs (Intel Xeon).", "r²SCAN relaxation of the glass in our DFT code, 6 runs (109 atoms): 241 to 505 s each on 16 vCPUs (AMD EPYC, Intel Xeon).", "levels of the glass in our DFT code, once with HSE06 and twice with dielectric-dependent PBE0, 6 runs (109 atoms): 255 to 467 s each on 16 vCPUs (AMD EPYC, Intel Xeon).", "melt and quench of the insulator on the channel with PET-MAD, 10 runs (251 atoms): 549 to 1,297 s each on 16 vCPUs (AMD EPYC, Intel Xeon).", "r²SCAN relaxation of the stack in our DFT code, 10 runs (251 atoms): 328 to 954 s each on 16 vCPUs (AMD EPYC, Intel Xeon)."]}